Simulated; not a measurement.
{"formula": "Rb2MgIBr3", "space_group": "Immm", "property": "Bader charges", "method": {"name": "r²SCAN+rVV10, with Bader's analysis of the density", "program": "our DFT code", "known_error": "In our tests on over 100 crystals, our DFT code's and VASP's mean charges of an element differed by 0.01 e in the median, and by about 0.3 e at most, in perchlorates, where our DFT code's match a calculation with all the electrons."}, "notes": ["A Bader charge is not an oxidation state: in a salt it's usually smaller, and in an alloy it also counts how the atoms share the space.", "Our own script averages the atoms' charges, and gives any maximum of the density on a bond between two like atoms of a non-metal or metalloid to those atoms.", "The values leave out spin–orbit coupling.", "The remaining notes are on the crystal's structure and ground state.", "The gap of a halide in r²SCAN+rVV10 is typically 25 to 35% too narrow, by our tests.", "With spin–orbit coupling a gap in r²SCAN+rVV10 is usually too narrow, so it needn't be nearer the real one than the gap without."], "values": {"mean_charges_e": {"Rb": 0.86, "Mg": 1.71, "I": -0.83, "Br": -0.87}, "mean_basin_volumes_Å3": {"Rb": 30.5, "Mg": 6.0, "I": 45.4, "Br": 44.0}}, "structure": {"cell": {"a": 5.305, "b": 5.683, "c": 16.98}, "sites": [["Rb", "4i", 0, 0, 0.3548], ["Mg", "2a", 0, 0, 0], ["I", "2d", 0.5, 0, 0.5], ["Br", "2b", 0, 0.5, 0.5], ["Br", "4i", 0, 0, 0.1575]], "relaxed_in": "r²SCAN+rVV10", "starting_structure": "a calculated one from the Alexandria database"}, "ground_state": {"method": "r²SCAN+rVV10", "program": "our DFT code", "energy_above_hull_meV_per_atom": 66, "magnetic_order": "none"}, "notes_on_the_results": {"notes": ["The basins leave out 5% of the cell, where the density is under 0.001 electrons per bohr³."]}, "run_times": {"this_property": ["Our DFT code, r²SCAN+rVV10 single point with Bader charges (7 atoms, 147 k-points): 22 s on 4 vCPUs (Intel Xeon)."]}}